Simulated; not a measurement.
{"formula": "La4AuTeSe2", "space_group": "P2/m", "property": "orbital make-up of the electronic states", "method": {"name": "r²SCAN+rVV10, with Löwdin's projections of the states", "program": "our DFT code", "known_error": "In our tests on 61 crystals, our DFT code and VASP agreed within 0.05 eV on a centre and 1 point on a share nine times in ten, but another choice of orbitals often changes a share by 10 to 60% of itself, and typically moves a centre by 0.1 eV, or by 0.3 for an early metal's d and 0.7 for a metal's p."}, "notes": ["Our DFT code projects the states on free atoms' orbitals, made orthogonal by Löwdin's method, and our own script averages over energy, so counts and shares are approximate.", "A shell's centre is the mean energy of the middle 80% of its filled states, over all its element's atoms, and its marks are the means around their 10% and 90% points. Its count includes its share of the bonds, so a formally empty shell has one too.", "Energies are from the Fermi level, and states are counted down to −12 eV, or −17 for La 5d, Te 5s, Te 5p and Se 4p. A shell may have gaps between its marks, so its centre is a mean and needn't be a level. Weight in a distant band can pull a mark far out, and the centre too.", "Densities of states are of both spins, and are converged to about 5%, except beside narrow peaks and in dips. Those at the Fermi level are averaged over about 0.1 eV, so beside a steep edge they take in its tail.", "The rest of the states lies in shells that aren't named, such as most elements' outer s, or in no orbital, as between the atoms. Most metals' empty p shells aren't projected on, so their neighbours' counts and shares take in part of that weight.", "The d shell of La is wide enough to take in part of the neighbours' states, so its weight in the filled states and at the Fermi level can be too high.", "The f shell of La is empty in the free atom, so its count is mixed in from other states, and its weight in the filled states and at the Fermi level depends much on the projection.", "These states are calculated without spin–orbit coupling, which would split Au 5d, Se 4p and Te 5p."], "caution": "The crystal's structure or ground state is in some doubt; see the notes after the results.", "values": {"filled_shells": {"La 5d": {"electrons_per_atom": 2.2, "centre_eV": -2.64, "lower_mark_eV": null, "upper_mark_eV": -0.2}, "La 4f": {"electrons_per_atom": 0.2, "centre_eV": -2.5, "lower_mark_eV": -4.7, "upper_mark_eV": -0.1}, "Au 5d": {"electrons_per_atom": 9.5, "centre_eV": -5.0, "lower_mark_eV": -5.2, "upper_mark_eV": -4.6}, "Te 5s": {"electrons_per_atom": 1.5, "centre_eV": -11.96, "lower_mark_eV": -12.0, "upper_mark_eV": -11.9}, "Te 5p": {"electrons_per_atom": 4.3, "centre_eV": -3.68, "lower_mark_eV": -4.8, "upper_mark_eV": -3.1}, "Se 4p": {"electrons_per_atom": 4.5, "centre_eV": -4.19, "lower_mark_eV": -5.0, "upper_mark_eV": -3.4}}, "states_at_the_fermi_level_per_eV_per_atom": 0.76, "mean_states_per_eV_per_atom_in_ranges_from_the_fermi_level": {"−1.5 to 0 eV": 0.42, "−0.3 to 0 eV": 0.72, "0 to 0.3 eV": 0.54, "0 to 1.5 eV": 1.0}, "shares_at_the_fermi_level_percent": {"La 5d": 70, "La 4f": 9, "Se 4p": 4, "Te 5p": 1, "Au 5d": 1, "the rest": 15}, "states_at_the_fermi_level_per_eV_per_atom_of_its_element": {"La 5d": 1.06, "La 4f": 0.14, "Au 5d": 0.058, "Te 5s": 0.003, "Te 5p": 0.073, "Se 4p": 0.11}}, "structure": {"cell": {"a": 7.682, "b": 4.314, "c": 7.67, "beta": 108.92}, "sites": [["La", "2m", 0.2398, 0, 0.7347], ["La", "2n", 0.241, 0.5, 0.2515], ["Au", "1a", 0, 0, 0], ["Te", "1e", 0.5, 0.5, 0], ["Se", "1f", 0, 0.5, 0.5], ["Se", "1g", 0.5, 0, 0.5]], "relaxed_in": "r²SCAN+rVV10", "starting_structure": "a calculated one from the Alexandria database"}, "ground_state": {"method": "r²SCAN+rVV10", "program": "our DFT code", "energy_above_hull_meV_per_atom": 45, "magnetic_order": "ferromagnetic", "kind_of_order_is_decided_in_this_method": false}, "notes_on_the_results": {"notes": ["Part of La 5d lies far down, among the s bands, which pull its lower mark down to −7.2 eV, so that isn't given as a value.", "Within 1.5 eV of the Fermi level the density of states, per eV and atom and averaged over about 0.1 eV, is highest (2.61) at the upper end of that range. Unaveraged, it is under 0.002, as in a gap or a very light band, from about −2.62 to −1.02 eV.", "The remaining notes are on the crystal's structure and ground state.", "DFT often gives a metal weak moments that the real one lacks, so this one's may not be real."]}, "run_times": {"this_property": ["Our DFT code, r²SCAN+rVV10 single point with density of states, 2 runs (8 atoms, 1,215-point k-mesh for the density of states, spin-polarised): 98 s (200 k-points) and 3.9 min (832 k-points) on 16 vCPUs (AMD EPYC)."]}}